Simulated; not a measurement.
{"formula": "Ga8As7P", "space_group": "F-43m", "property": "point defect", "of": {"defect": "Mg on Ga's site", "site": ["Ga", "16e", 0.6227, 0.6227, 0.6227]}, "method": {"name": "HSE06 supercell at one k-point, with the atoms held where r²SCAN left them after a search in PBEsol, and corrected for its size", "program": "VASP 6.6.1, with our DFT code for the band gap and the permittivities, and pydefect 0.10.1 for the correction", "known_error": "Only two deep acceptors' levels were checked, which were 0.06 and 0.13 eV deeper than measured."}, "notes": ["Only the nearest neighbours are listed, so longer bonds may be left out.", "A shallow level's depth isn't the hybrid's own, since the model takes its mass and permittivity from the study in r²SCAN.", "The remaining notes are on the crystal's structure and ground state.", "The gap in r²SCAN is typically 20 to 30% too narrow, by our tests."], "caution": "Some of these results are doubtful; see the notes after them.", "values": {"host_band_gap_eV": 1.49, "stable_charges": [0, -1], "transition_levels": [{"charges": "0/-1", "above_valence_band_eV": 0.03, "below_conduction_band_eV": 1.46, "kind": "shallow acceptor"}]}, "structure": {"cell": {"a": 11.278}, "sites": [["Ga", "16e", 0.1251, 0.1251, 0.1251], ["Ga", "16e", 0.6227, 0.6227, 0.6227], ["As", "4a", 0, 0, 0], ["As", "24g", -0.0001, 0.25, 0.25], ["P", "4b", 0.5, 0.5, 0.5]], "relaxed_in": "r²SCAN", "starting_structure": "an ordered model of a disordered alloy, made by putting other elements into a structure from the Materials Project or the Crystallography Open Database and relaxing it with the learned potential PET-OMat"}, "ground_state": {"method": "r²SCAN", "program": "our DFT code", "energy_above_hull_meV_per_atom": 3, "magnetic_order": "none"}, "notes_on_the_results": {"notes": ["Charges from +1 to −1 were calculated, in a supercell of 64 atoms whose images lie 11.3 Å apart. There, at one mean-value k-point, away from Γ, VASP relaxed six defect structures with PBEsol, and then, with r²SCAN, the best at each charge that the defect held. A relaxation stops, often at its first step in the second functional, once it is predicted to gain under 4 meV more in the first or 8 meV in the second, and that gain is counted. One that runs out of steps may have up to 50 meV left. The size correction (after Kumagai and Oba) uses a static permittivity of 13.2. Of two sites it is on the one that is lowest at a charge of −1, by 0.18 eV in PBEsol. Its other charges were started only there, and on another site its levels may differ.", "VASP then ran HSE06 on two of the defect's structures and on the perfect cell, with the atoms held. Those are the states that were stable in r²SCAN or might become so, and the hybrid hasn't tested any other charge. The valence-band top is the perfect cell's highest level, moved by r²SCAN's step from its k-point to the true top, and the gap of 1.5 eV is HSE06's by our DFT code.", "As the Fermi level rises through the gap, the defect's charge goes from 0 to −1. (0/−1) is shallow: no deeper state of its hole was found, and a hydrogen-like model with a calculated band mass of 0.43 free-electron masses binds it by roughly 0.034 eV. No positive state was found to be stable in the gap.", "Counting from the valence-band top, the study from r²SCAN's energies, in the same gap, has (0/−1) shallow, about 0.034 eV from the valence-band top by a hydrogen-like model.", "At a charge of −1, it has 1 P at 2.47 Å and 3 As at 2.53 Å, where Ga had 1 P at 2.40 Å and 3 As at 2.46 Å.", "In HSE06 some of the charge is in a band at a charge of 0, so that state is left out.", "These further numbers aren't settled. A state at a charge of 0 isn't counted, since some of the charge is in a band. If it is counted, then by HSE06's own states, at 0 and −1, (0/−1) lies 0.05 eV above the valence-band top. The energy of so spread a hole depends on the cell. At its one k-point, the perfect crystal's highest filled level lies 0.21 eV below the valence-band top, and the hole gains up to 0.09 eV by exchange with itself."]}, "run_times": {"this_property": ["Our DFT code, r²SCAN single point (16 atoms, 3×3×3 k-mesh): 8 s on 4 vCPUs (AMD EPYC).", "Our DFT code, HSE06 single point (16 atoms, 4×4×4 k-mesh): 50 s on 16 vCPUs (AMD EPYC).", "Our DFT code, r²SCAN single point with band energies (16 atoms, 4×4×4 k-mesh, bands at 4 k-points): 12 s on 4 vCPUs (AMD EPYC).", "Our DFT code, r²SCAN DFPT Γ-point phonons, permittivity and Born charges with their ground state (16 atoms, 4×4×4 k-mesh, 7×7×7 k-mesh for the density and further k-points of its own for the field's response): 97 s on 16 vCPUs (AMD EPYC).", "pydefect, finite-size charge corrections, 6 runs: 2 to 3 s each on 4 vCPUs, summing to 13 s.", "Its runs, timed or not, include those on the perfect crystal, and the semilocal search for the defect's structures."]}}